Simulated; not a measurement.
{"formula": "Zr4Ag5", "space_group": "I4/mmm", "property": "orbital make-up of the electronic states", "method": {"name": "r²SCAN, with Löwdin's projections of the states", "program": "our DFT code", "known_error": "In our tests on 61 crystals, our DFT code and VASP agreed within 0.05 eV on a centre and 1 point on a share nine times in ten, but another choice of orbitals often changes a share by 10 to 60% of itself, and typically moves a centre by 0.1 eV, or by 0.3 for an early metal's d and 0.7 for a metal's p."}, "notes": ["Our DFT code projects the states on free atoms' orbitals, made orthogonal by Löwdin's method, and our own script averages over energy, so counts and shares are approximate.", "A shell's centre is the mean energy of the middle 80% of its filled states, over all its element's atoms, and its marks are the means around their 10% and 90% points. Its count includes its share of the bonds, so a formally empty shell has one too.", "Energies are from the Fermi level, and states are counted down to −12 eV, or −17 for Zr 4d. A shell may have gaps between its marks, so its centre is a mean and needn't be a level. Weight in a distant band can pull a mark far out, and the centre too.", "Densities of states are of both spins, and are converged to about 5%, except beside narrow peaks and in dips. Those at the Fermi level are averaged over about 0.1 eV, so beside a steep edge they take in its tail.", "The rest of the states lies in shells that aren't named, such as most elements' outer s, or in no orbital, as between the atoms. Most metals' empty p shells aren't projected on, so their neighbours' counts and shares take in part of that weight."], "values": {"filled_shells": {"Zr 4d": {"electrons_per_atom": 3.1, "centre_eV": -1.74, "lower_mark_eV": -5.1, "upper_mark_eV": -0.4}, "Ag 4d": {"electrons_per_atom": 9.8, "centre_eV": -5.26, "lower_mark_eV": -6.1, "upper_mark_eV": -4.3}}, "states_at_the_fermi_level_per_eV_per_atom": 0.65, "mean_states_per_eV_per_atom_in_ranges_from_the_fermi_level": {"−1.5 to 0 eV": 0.7, "−0.3 to 0 eV": 0.47, "0 to 0.3 eV": 0.89, "0 to 1.5 eV": 0.88}, "shares_at_the_fermi_level_percent": {"Zr 4d": 66, "Ag 4d": 5, "the rest": 29}, "states_at_the_fermi_level_per_eV_per_atom_of_its_element": {"Zr 4d": 0.97, "Ag 4d": 0.06}}, "structure": {"cell": {"a": 8.905, "c": 4.532}, "sites": [["Zr", "8i", 0.3276, 0, 0], ["Ag", "2a", 0, 0, 0], ["Ag", "8h", 0.333, 0.333, 0]], "relaxed_in": "r²SCAN", "starting_structure": "a calculated one from the Alexandria database"}, "ground_state": {"method": "r²SCAN", "program": "our DFT code", "energy_above_hull_meV_per_atom": 120, "magnetic_order": "none"}, "notes_on_the_results": {"notes": ["Within 1.5 eV of the Fermi level the density of states, per eV and atom and averaged over about 0.1 eV, is highest (1.20) at +0.65 eV. It stays above half of that from −0.08 to +1.08 eV. Within 1.5 eV of the Fermi level it is lowest (0.36) at −0.25 eV."]}, "run_times": {"this_property": ["Our DFT code, r²SCAN single point with density of states (9 atoms, 9×9×9 k-mesh, 16×16×16 k-mesh for the density of states): 15 s on 16 vCPUs (AMD EPYC)."]}}